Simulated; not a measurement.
{"case": "S in place of As or P at the interface of In₀.₅Al₀.₅As on InP(001)", "method": "The results below are calculated by density functional theory, and not measured. Each follows the name of its functional. The learned potential PET-MAD relaxed 72 starting structures. From its lowest and displacements of the best, r²SCAN in our DFT code (PAW, 500 eV, Gaussian smearing of 0.1 eV) relaxed 18 to 0.02 eV/Å on a shifted 3×3 k-mesh, and gave the listed sites' values on 7×7. The cell keeps the clean superlattice's size. HSE06, also in our DFT code, ran on the whole cell at r²SCAN's structures. Its value is its difference from r²SCAN on 2×2, added to r²SCAN's. Taking that on 2×2 with another shift instead moves the energies and shifts that are given by up to 0.01 eV. Band edges are the bulk crystal's in the same functional, placed in the cell by the potential at its atoms. For the lower density, only each region's lowest site, and any undistorted rival of a distorted one, were relaxed again by r²SCAN in a wider cell, with spin where they had it and values on 4×4. The meshes leave a change of under about 0.03 eV between the densities unresolved. A site has spin only where a moment is given. Nothing has spin–orbit coupling.", "check_against_measurements": "Eight partition energies, of B, P and As between Si or Ge and SiGe and of Be and Zn at junctions on GaAs and InP, were compared with values worked out from measured concentrations, after scaling to the measured alloy where that differed. r²SCAN had the preferred side right in all eight and missed them by 0.05 eV (root mean square), and HSE06 by 0.07 eV, against 0.12 eV for guessing no preference. Arsenic was tested only against Ge, and the values on Si are means over two ordered alloys, of which that with 25% Ge gave P no preference. No measurement tested the segregation energies to the interface itself, the shifts, the offsets, any interstitial, any other dopant or host, or any other sort of junction.", "numerical_checks": "In 13 cases at such junctions, r²SCAN single points in VASP came within 0.02 eV of our DFT code's for one segregation energy each and any shift, and a finer k-mesh moved those by up to 0.02 eV. A longer search found no lower site for that energy. In eight more, with Li, Na, Cu, Br, Tl, Pb, Sc and Cd, r²SCAN in VASP came within 0.03 eV.", "limits": "This is one ordered interface at 0 K, with one dopant atom in each cell. It has no steps, dislocations, vacancies, clusters or second phases, which can dominate a real sample, and nothing tests whether so much of the dopant would dissolve.", "interface": "Calculated figures here are r²SCAN's, unless another method is named. The cell is a coherent (001) superlattice of 28 Å of InP and 31 Å of In₀.₅Al₀.₅As, in the zinc-blende structure, at r²SCAN's lattice constant of InP (a = 5.907 Å). The In₀.₅Al₀.₅As is stretched by 0.4% in the plane. The In₀.₅Al₀.₅As is an ordered stand-in for the random alloy, in which every As has two In and two Al neighbours. Its cations have the CuAu order, along an axis in the interface's plane. At both interfaces the InP ends in In, which bonds to As. The atoms and the period were relaxed in r²SCAN from the ideal lattice's sites. No intermixed or stepped interface was tried, and there are no dislocations.", "definitions": "The segregation energy is that of the cell with S on the lowest site found at the interface, less that with it on the lowest found in one side's interior, both in place of As or P. It is negative where the dopant prefers the interface, which reaches from about 5.4 Å under the boundary to 3.0 Å over it. The boundary is the height at which InP, below, meets In₀.₅Al₀.₅As. The energies in sites count from that lowest site at the interface. Every cell is neutral and has one dopant, so in an interior too the dopants form a sheet. Its carriers can pass to the other side, 1 to 2 nm away, so that reference isn't a bulk crystal's at a set Fermi level. The shift is the rise that the dopant gives to the bands of In₀.₅Al₀.₅As against those of InP, from the electrostatic potential at each side's deep atoms, followed along its slope to the boundary. Only one of the cell's two interfaces is doped. An offset is the edge of In₀.₅Al₀.₅As less that of InP. Sites that replace different atoms are compared at the chemical potentials that the crystals InP, InAs and AlAs set. It wasn't tried in place of In or Al or as an interstitial, where it may lie lower.", "dopant_density_in_1e14_per_cm2": 1.43, "segregation_energy_eV": {"from the interior of InP": {"r2SCAN": 0.0, "HSE06": 0.0}, "from the interior of In₀.₅Al₀.₅As": {"r2SCAN": -0.07, "HSE06": -0.06}}, "band_offset_shift_eV": {"r2SCAN": null, "HSE06": null}, "lowest_site_at_the_interface": {"relaxed_in": "r2SCAN", "place": "the fourth atomic layer of InP", "sort": "in place of P", "height_over_the_boundary_A": -5.2, "neighbours": "4 In at 2.63 to 2.64 Å", "replaces_atom": 61}, "partition_energy_eV": {"inside In₀.₅Al₀.₅As less inside InP": {"r2SCAN": 0.07, "HSE06": 0.06}}, "band_offsets_eV": {"r2SCAN": {"clean": {"valence": 0.15, "conduction": 0.27}}, "HSE06": {"clean": {"valence": 0.19, "conduction": 0.25}}}, "at_a_lower_density_in_r2SCAN": {"dopant_density_in_1e14_per_cm2": 0.72, "segregation_energy_eV": {"from the interior of InP": 0.01, "from the interior of In₀.₅Al₀.₅As": -0.07}, "band_offset_shift_eV": null, "neighbours_at_the_interface": "4 In at 2.63 to 2.64 Å"}, "sites": [{"relaxed_in": "r2SCAN", "place": "the interior of InP", "sort": "in place of P", "height_over_the_boundary_A": -14.1, "neighbours": "4 In at 2.63 Å", "replaces_atom": 37, "counts_as_the_interface": false, "energy_eV": {"r2SCAN": 0.0, "HSE06": 0.0}}, {"relaxed_in": "r2SCAN", "place": "the sixth atomic layer of InP", "sort": "in place of P", "height_over_the_boundary_A": -8.2, "neighbours": "4 In at 2.63 Å", "replaces_atom": 53, "counts_as_the_interface": false, "energy_eV": {"r2SCAN": 0.0}}, {"relaxed_in": "r2SCAN", "place": "the fourth atomic layer of InP", "sort": "in place of P", "height_over_the_boundary_A": -5.2, "neighbours": "4 In at 2.63 to 2.64 Å", "replaces_atom": 61, "counts_as_the_interface": true, "energy_eV": {"r2SCAN": 0.0, "HSE06": 0.0}, "band_offset_shift_eV": {"r2SCAN": null, "HSE06": null}}, {"relaxed_in": "r2SCAN", "place": "the second atomic layer of InP", "sort": "in place of P", "height_over_the_boundary_A": -2.3, "neighbours": "4 In at 2.62 to 2.64 Å", "replaces_atom": 69, "counts_as_the_interface": true, "energy_eV": {"r2SCAN": 0.0, "HSE06": 0.0}, "band_offset_shift_eV": {"r2SCAN": null, "HSE06": null}}, {"relaxed_in": "r2SCAN", "place": "the first atomic layer of In₀.₅Al₀.₅As", "sort": "in place of As", "height_over_the_boundary_A": 0.9, "neighbours": "1 Al at 2.37 Å and 3 In at 2.67 to 2.70 Å", "replaces_atom": 77, "counts_as_the_interface": true, "energy_eV": {"r2SCAN": 0.02}, "band_offset_shift_eV": {"r2SCAN": null}}, {"relaxed_in": "r2SCAN", "place": "the interior of In₀.₅Al₀.₅As", "sort": "in place of As", "height_over_the_boundary_A": 15.4, "neighbours": "2 Al at 2.41 Å and 2 In at 2.71 Å", "replaces_atom": 117, "counts_as_the_interface": false, "energy_eV": {"r2SCAN": 0.07, "HSE06": 0.06}}], "change_in_an_electrons_potential_energy": {"about": "In r²SCAN, with the dopant on that lowest site: the median over the other atoms in slices of 4 Å, against the deep atoms of InP.", "height_over_the_boundary_A": [-26, -22, -19, -14, -10, -6, -2, 2, 6, 10, 14, 18, 22, 26, 29], "eV": [0.14, 0.12, 0.08, 0.0, -0.14, -0.28, -0.22, -0.08, -0.01, 0.03, 0.07, 0.1, 0.12, 0.13, 0.14]}, "why_null": ["For r²SCAN's shift, HSE06's shift, the lower density's shift and a shift in sites: the doped cell has a partly filled band or bent bands, so that the shift depends on where it's read."], "structures": {"about": "Cartesian positions in Å, both relaxed in r²SCAN. The doped one has the lowest site at the interface, and began from PET-MAD's relaxed structure. Atoms count from 1.", "cell": [[8.3534, 0.0, 0.0], [0.0, 8.3534, 0.0], [0.0, 0.0, 59.0332]], "boundary_z": 28.12, "clean": ["In 0.000 0.000 0.766", "In 4.176 4.177 0.767", "In 4.176 0.000 0.718", "In 0.000 4.177 0.719", "P 2.099 0.019 2.221", "P 6.276 4.196 2.221", "P 6.253 -0.020 2.221", "P 2.077 4.157 2.221", "In 2.088 2.088 3.719", "In 6.265 6.265 3.718", "In 2.088 6.265 3.680", "In 6.264 2.088 3.680", "P 4.185 2.090 5.176", "P 0.009 6.267 5.176", "P 4.167 6.262 5.176", "P -0.010 2.085 5.176", "In 0.000 -0.001 6.655", "In 4.176 4.176 6.655", "In 4.176 -0.001 6.650", "In 0.000 4.176 6.650", "P 2.089 0.001 8.129", "P 6.266 4.178 8.129", "P 6.264 -0.003 8.129", "P 2.087 4.174 8.129", "In 2.088 2.087 9.608", "In 6.265 6.264 9.608", "In 2.088 6.264 9.604", "In 6.265 2.088 9.604", "P 4.177 2.088 11.083", "P 0.001 6.264 11.083", "P 4.176 6.264 11.083", "P -0.001 2.087 11.083", "In 0.000 -0.001 12.560", "In 4.176 4.176 12.560", "In 4.176 -0.001 12.559", "In 0.000 4.176 12.560", "P 2.088 -0.001 14.036", "P 6.265 4.176 14.036", "P 6.265 -0.001 14.036", "P 2.088 4.176 14.036", "In 2.088 2.087 15.513", "In 6.265 6.264 15.513", "In 2.088 6.264 15.513", "In 6.265 2.087 15.513", "P 4.176 2.086 16.990", "P -0.001 6.263 16.990", "P 4.177 6.265 16.990", "P 0.000 2.088 16.990", "In 0.000 -0.001 18.464", "In 4.176 4.176 18.464", "In 4.176 -0.001 18.468", "In 0.000 4.176 18.468", "P 2.086 -0.002 19.943", "P 6.263 4.175 19.943", "P 6.267 0.000 19.943", "P 2.090 4.177 19.943", "In 2.088 2.088 21.418", "In 6.264 6.264 21.417", "In 2.088 6.264 21.422", "In 6.265 2.088 21.422", "P 4.174 2.079 22.897", "P -0.003 6.255 22.897", "P 4.179 6.274 22.897", "P 0.002 2.097 22.897", "In -0.001 0.000 24.354", "In 4.176 4.176 24.354", "In 4.176 0.000 24.392", "In -0.001 4.176 24.392", "P 2.068 -0.012 25.852", "P 6.245 4.165 25.852", "P 6.284 0.011 25.852", "P 2.107 4.188 25.852", "In 2.088 2.088 27.306", "In 6.265 6.265 27.306", "In 2.088 6.265 27.354", "In 6.265 2.089 27.354", "As 4.153 1.977 28.913", "As -0.024 6.154 28.913", "As 4.200 6.378 28.913", "As 0.023 2.201 28.913", "In -0.002 0.001 30.344", "In 4.175 4.177 30.344", "Al 4.175 0.001 30.388", "Al -0.001 4.178 30.387", "As 2.166 -0.110 31.831", "As 6.343 4.067 31.831", "As 6.185 0.112 31.831", "As 2.008 4.288 31.831", "In 2.087 2.089 33.275", "In 6.264 6.266 33.275", "Al 2.087 6.266 33.315", "Al 6.264 2.090 33.315", "As 4.255 1.998 34.761", "As 0.078 6.175 34.761", "As 4.096 6.358 34.762", "As -0.080 2.182 34.761", "In -0.001 0.002 36.224", "In 4.175 4.178 36.224", "Al 4.176 0.001 36.229", "Al -0.001 4.178 36.229", "As 2.175 -0.090 37.692", "As 6.352 4.086 37.692", "As 6.176 0.093 37.692", "As 1.999 4.270 37.692", "In 2.087 2.089 39.155", "In 6.264 6.266 39.155", "Al 2.087 6.266 39.159", "Al 6.264 2.089 39.159", "As 4.264 2.000 40.622", "As 0.087 6.177 40.622", "As 4.087 6.356 40.622", "As -0.089 2.179 40.622", "In -0.001 0.001 42.087", "In 4.175 4.178 42.088", "Al 4.176 0.002 42.088", "Al -0.001 4.178 42.088", "As 2.177 -0.088 43.553", "As 6.353 4.088 43.553", "As 6.175 0.091 43.553", "As 1.998 4.267 43.553", "In 2.087 2.090 45.018", "In 6.264 6.266 45.018", "Al 2.087 6.266 45.018", "Al 6.264 2.089 45.018", "As 4.265 2.001 46.483", "As 0.089 6.177 46.483", "As 4.086 6.354 46.484", "As -0.090 2.177 46.484", "In -0.001 0.000 47.951", "In 4.176 4.177 47.951", "Al 4.176 0.001 47.947", "Al -0.001 4.177 47.947", "As 2.179 -0.087 49.414", "As 6.356 4.089 49.414", "As 6.173 0.089 49.414", "As 1.996 4.266 49.414", "In 2.088 2.089 50.882", "In 6.264 6.266 50.881", "Al 2.088 6.266 50.877", "Al 6.264 2.089 50.877", "As 4.268 2.009 52.344", "As 0.091 6.186 52.344", "As 4.085 6.345 52.344", "As -0.092 2.168 52.344", "In 0.000 0.000 53.831", "In 4.176 4.177 53.831", "Al 4.176 0.000 53.791", "Al -0.001 4.177 53.791", "As 2.198 -0.079 55.275", "As 6.375 4.098 55.275", "As 6.154 0.079 55.275", "As 1.977 4.256 55.275", "In 2.088 2.089 56.762", "In 6.265 6.265 56.762", "Al 2.088 6.265 56.719", "Al 6.265 2.088 56.719", "As 4.288 2.112 58.193", "As 0.112 6.289 58.193", "As 4.064 6.241 58.193", "As -0.112 2.065 58.193"], "doped": ["In -0.011 -0.022 0.777", "In 4.165 4.155 0.777", "In 4.166 -0.021 0.728", "In -0.011 4.155 0.728", "P 2.089 -0.001 2.229", "P 6.265 4.175 2.229", "P 6.242 -0.041 2.229", "P 2.065 4.136 2.229", "In 2.076 2.068 3.725", "In 6.252 6.244 3.724", "In 2.076 6.244 3.685", "In 6.253 2.067 3.686", "P 4.174 2.070 5.181", "P -0.003 6.247 5.179", "P 4.155 6.242 5.181", "P -0.022 2.065 5.181", "In -0.013 -0.021 6.656", "In 4.164 4.157 6.657", "In 4.164 -0.021 6.653", "In -0.013 4.157 6.651", "P 2.076 -0.019 8.130", "P 6.254 4.159 8.130", "P 6.252 -0.024 8.130", "P 2.074 4.155 8.130", "In 2.073 2.068 9.604", "In 6.251 6.244 9.608", "In 2.075 6.245 9.604", "In 6.253 2.068 9.600", "P 4.165 2.068 11.073", "P -0.013 6.245 11.083", "P 4.162 6.244 11.083", "P -0.014 2.068 11.081", "In -0.014 -0.019 12.556", "In 4.163 4.151 12.552", "In 4.163 -0.016 12.550", "In -0.014 4.156 12.557", "P 2.077 -0.017 14.030", "P 6.249 4.153 14.033", "P 6.249 -0.017 14.031", "P 2.077 4.152 14.031", "In 2.072 2.067 15.509", "In 6.249 6.246 15.499", "In 2.077 6.244 15.497", "In 6.256 2.067 15.510", "P 4.164 2.065 16.989", "P -0.013 6.246 16.967", "P 4.163 6.245 16.987", "P -0.013 2.069 16.998", "In -0.011 -0.030 18.455", "In 4.164 4.154 18.456", "In 4.164 -0.021 18.462", "In -0.012 4.170 18.455", "P 2.076 -0.032 19.950", "P 6.250 4.166 19.945", "P 6.254 -0.029 19.948", "P 2.079 4.165 19.946", "In 2.026 2.069 21.390", "In 6.263 6.244 21.433", "In 2.069 6.241 21.437", "In 6.310 2.070 21.389", "S 4.166 2.054 22.914", "P -0.013 6.230 22.919", "P 4.168 6.249 22.907", "P -0.008 2.073 22.930", "In -0.008 -0.034 24.383", "In 4.166 4.201 24.424", "In 4.167 -0.078 24.467", "In -0.010 4.160 24.422", "P 2.050 -0.040 25.892", "P 6.244 4.131 25.889", "P 6.286 -0.017 25.891", "P 2.089 4.159 25.890", "In 2.082 2.060 27.355", "In 6.271 6.234 27.356", "In 2.063 6.237 27.409", "In 6.256 2.057 27.406", "As 4.144 1.947 28.958", "As -0.036 6.119 28.983", "As 4.193 6.349 28.944", "As 0.017 2.173 28.959", "In -0.008 -0.027 30.401", "In 4.169 4.153 30.389", "Al 4.170 -0.034 30.433", "Al -0.010 4.144 30.449", "As 2.164 -0.138 31.877", "As 6.330 4.031 31.880", "As 6.175 0.084 31.878", "As 2.005 4.256 31.879", "In 2.086 2.059 33.325", "In 6.258 6.235 33.319", "Al 2.083 6.236 33.360", "Al 6.250 2.058 33.367", "As 4.248 1.967 34.814", "As 0.073 6.145 34.802", "As 4.091 6.328 34.805", "As -0.087 2.152 34.802", "In -0.008 -0.028 36.265", "In 4.168 4.150 36.271", "Al 4.168 -0.031 36.275", "Al -0.009 4.149 36.270", "As 2.167 -0.120 37.732", "As 6.346 4.058 37.732", "As 6.170 0.063 37.733", "As 1.990 4.241 37.732", "In 2.079 2.060 39.193", "In 6.258 6.237 39.195", "Al 2.079 6.238 39.199", "Al 6.257 2.061 39.197", "As 4.256 1.973 40.657", "As 0.080 6.149 40.661", "As 4.080 6.328 40.658", "As -0.097 2.151 40.659", "In -0.009 -0.026 42.123", "In 4.168 4.150 42.122", "Al 4.168 -0.026 42.121", "Al -0.009 4.150 42.123", "As 2.170 -0.115 43.585", "As 6.345 4.062 43.585", "As 6.167 0.064 43.585", "As 1.990 4.240 43.585", "In 2.080 2.063 45.049", "In 6.256 6.240 45.048", "Al 2.080 6.239 45.048", "Al 6.256 2.063 45.048", "As 4.258 1.976 46.512", "As 0.081 6.152 46.511", "As 4.079 6.328 46.511", "As -0.098 2.152 46.511", "In -0.008 -0.025 47.977", "In 4.168 4.152 47.977", "Al 4.168 -0.024 47.972", "Al -0.009 4.152 47.972", "As 2.172 -0.112 49.437", "As 6.348 4.065 49.437", "As 6.165 0.064 49.437", "As 1.988 4.241 49.438", "In 2.080 2.064 50.903", "In 6.256 6.242 50.903", "Al 2.079 6.241 50.898", "Al 6.257 2.065 50.898", "As 4.260 1.986 52.364", "As 0.083 6.163 52.364", "As 4.076 6.321 52.364", "As -0.100 2.144 52.364", "In -0.009 -0.023 53.849", "In 4.167 4.154 53.849", "Al 4.168 -0.023 53.807", "Al -0.009 4.154 53.807", "As 2.190 -0.101 55.290", "As 6.366 4.076 55.290", "As 6.145 0.056 55.290", "As 1.968 4.233 55.291", "In 2.079 2.066 56.775", "In 6.255 6.242 56.775", "Al 2.078 6.243 56.731", "Al 6.256 2.066 56.731", "As 4.279 2.091 58.205", "As 0.102 6.267 58.205", "As 4.054 6.219 58.205", "As -0.122 2.042 58.205"]}, "run_times": ["r²SCAN relaxation in our DFT code, 19 runs (160 atoms): 196 to 823 s each on 16 vCPUs (AMD EPYC).", "search of the dopant's sites with the learned potential PET-MAD (160 atoms): 148 s on 16 vCPUs (AMD EPYC).", "r²SCAN single point in our DFT code, 12 runs (2 to 160 atoms): 6 to 110 s each on 16 vCPUs (AMD EPYC, Intel Xeon).", "r²SCAN single point in our DFT code, 13 runs (160 atoms): 184 to 480 s each on 32 vCPUs (AMD EPYC, Intel Xeon).", "HSE06 single point in our DFT code, 10 runs (160 atoms): 152 to 236 s each on 32 vCPUs (AMD EPYC).", "HSE06 single point in our DFT code, 2 runs (2 atoms): 7 to 9 s each on 16 vCPUs (AMD EPYC).", "r²SCAN relaxation in our DFT code, 4 runs (320 atoms): 171 to 534 s each on 32 vCPUs (AMD EPYC).", "r²SCAN single point in our DFT code, 4 runs (320 atoms): 404 to 596 s each on 60 vCPUs (Intel Xeon).", "r²SCAN band edges of a bulk crystal in our DFT code, 4 runs (2 to 8 atoms): 5 to 17 s each on 16 vCPUs (AMD EPYC).", "HSE06 band edges of a bulk crystal in our DFT code, 2 runs (2 to 8 atoms): 9 to 32 s each on 16 vCPUs (AMD EPYC)."]}